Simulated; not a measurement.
{"formula": "Y2GeO4(CO3)", "space_group": "P-1", "property": "large polarons", "method": {"name": "r²SCAN, by Fröhlich's model and Feynman's solution of it, from the band masses, the Born charges and the vibrations at Γ", "program": "dft", "known_error": "In our tests on six simple semiconductors and halides, the electrons' coupling lay within 20% of the value that follows from measurements in five (listed by Devreese, arXiv:cond-mat/0004497) and was half of it in CuCl (whose measured phonon we took from memory), and holes, edges of d or f bands and compounds of Pb, Bi or Po weren't tested."}, "notes": ["Masses are in electron masses, at the polar phonons' energy from each band edge, and α is the Fröhlich coupling. The model leaves out short-range forces, which can trap a carrier whatever its α.", "The remaining notes are on the crystal's structure and ground state.", "The gap in r²SCAN is typically 20 to 30% too narrow, by our tests."], "structure": {"cell": {"a": 6.566, "b": 6.703, "c": 6.729, "alpha": 96.78, "beta": 116, "gamma": 92.9}, "sites": [["Y", "2i", 0.2474, 0.3273, 0.3186], ["Y", "2i", 0.2508, 0.0862, 0.8001], ["Ge", "2i", 0.2368, 0.8376, 0.2547], ["C", "2i", 0.3041, 0.5878, 0.7693], ["O", "2i", 0.039, 0.2477, 0.9514], ["O", "2i", 0.1578, 0.712, 0.7543], ["O", "2i", 0.163, 0.0242, 0.4166], ["O", "2i", 0.234, 0.402, 0.669], ["O", "2i", 0.3744, 0.6569, 0.4118], ["O", "2i", 0.3974, 0.9769, 0.1586], ["O", "2i", 0.4821, 0.354, 0.1228]], "relaxed_in": "r²SCAN", "starting_structure": "a guess, made by putting other elements into another crystal's structure, and relaxing or resizing it with learned potentials"}, "values": {"electron_frohlich_coupling": 2.58, "electron_polaron_binding_meV": 165, "electron_polaron_mass_m_e": 1.1, "hole_frohlich_coupling": 9.16, "hole_polaron_binding_meV": null, "hole_polaron_mass_m_e": null, "mean_longitudinal_polar_phonon_meV": 62}, "ground_state": {"method": "r²SCAN", "program": "dft", "energy_above_hull_meV_per_atom": 0, "magnetic_order": "none"}, "notes_on_the_results": {"notes": ["ε∞ is 3.42 and ε₀ is 11.6, and 1/ε∞ − 1/ε₀, as a mean over directions, is 0.205. The longitudinal polar modes that screen most lie between 34 and 107 meV. One mean stands for them only roughly.", "Electrons, at Γ: the conductivity mass is 0.68, and α uses ⟨√m⟩² = 0.66. Summed over the polar modes, α is 2.58, and with a mean phonon of 62 meV the length √(ħ/2mω) is 9.7 Å. The polaron is bound by 165 meV, and its mass is 1.1.", "Holes, at Γ: the conductivity mass is 7.2, and α uses ⟨√m⟩² = 8.2. Summed over the polar modes, α is 9.16, and with a mean phonon of 61 meV the length √(ħ/2mω) is 2.8 Å. The polaron is bound by 722 meV, and its mass is 1000. With the band's anisotropy, the coupling adds to the polaron's mass, to first order, as α = 13.21 would in a round band. By direction and band, the masses run from about 1.8 to 52 or more, so one mass stands for them only roughly. The polaron's binding and mass count as no value, since so strongly coupled a carrier may well trap itself and hop, which a large polaron's model doesn't describe. Many carriers would lie further from the edge than the band was followed, so the conductivity mass and the polaron's mass are rough.", "Each band within 0.12 eV of an edge is calculated out to 0.4 Å⁻¹ from it, and interpolated smoothly between the calculated directions. The conductivity mass is from the carriers' mean squared speed in those bands, by Boltzmann's weights. Their kT is set to two fifths of the phonons' energy, so that a parabolic band's current would be carried at that energy.", "For the coupling and the range of masses, a band is taken as a parabola in each direction, which understates α and the polaron's mass where it flattens further out. Where it doesn't reach the phonons' energy, the parabola is fitted where it comes nearest to that, and is rough. In the coupling, a split-off band counts by its Boltzmann factor at 300 K, or is left out if it's over 0.04 eV away and flat in some direction. A polaron's mass is the conductivity mass times the factor that Feynman's whole solution gives for the ellipsoid that best fits its band."]}, "run_times": {"this_property": ["r²SCAN DFPT Γ-point phonons, permittivity and Born charges with their ground state (22 atoms, 48 k-points, further k-points of its own for the field's response): 49 s on 16 vCPUs (AMD EPYC).", "r²SCAN single point with band energies (22 atoms, 48 k-points, bands at 189 k-points): 17 s on 16 vCPUs (AMD EPYC).", "Together these used 18 vCPU-minutes."]}}